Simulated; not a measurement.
{"material": "amorphous SiO₂/largely crystalline HfO₂ with an oxide layer of 75% Pb and 25% Sr", "family": "dipole layers between amorphous silica and largely crystalline hafnia", "design": {"dopant": "Pb", "codopant": "Sr", "share": 25}, "added_cations_1e14_per_cm2": {"Pb": 5.44, "Sr": 1.81}, "method": "Learned potentials made this structure. NEP89 quenched the two films, and PET-MAD relaxed them, and then, with every mass set to 25 u, melted the middle of the stack at 5000 K, held it at 3200 K for 4.5 ps, cooled it to 1400 K in 9 ps and then to 100 K, and relaxed it. r²SCAN at 500 eV (PAW, Γ point, dipole correction) then relaxed it for up to 12 steps, towards 0.12 eV/Å. Atoms tagged 0 stayed where the potentials put them, and those tagged 2 moved as one body. The undoped stacks' and crystalline oxides' values were calculated beforehand in the DFT code, with the same PAW files. A threshold shift is the vacuum step of a blank, which is the same stack with a layer of HfO₂, less this stack's.", "check_against_measurements": "This method missed its check: for six elements, differences between mean shifts were 0.32 V off, where 0.25 was allowed and predicting no change gives 0.44. That supports a large change's direction, and not its size. The other quantities are unchecked. No measured shift was compared for Pb. Measured with Sr alone, in other stacks: the most negative of five caps of unknown dose (Kirsch et al., Applied Physics Letters, 2008), whose shifts were 0.25 to 0.6 V in size (Sivasubramani et al., VLSI Symposium 2007).", "limits": "There is no silicon channel, gate metal or fixed charge, and the layer was put at the interface by hand. The potentials have no explicit long-range electrostatics. PET-MAD's energies favour large dipoles more than r²SCAN's do, so it probably exaggerates differences between layers. The slab's free faces can set its gap. The melt's height is fixed by an assumed volume for each oxide, which the added thickness mostly repeats.", "note": "This is one small glass. Its step scatters from glass to glass by 0.6 to 1.2 V, depending on the layer, so only the mean of many is a prediction. A state's shares are as the DFT code divides it among the atoms, and another division would give other shares.", "zero_of_the_shifts": "The blank only adds HfO₂ to HfO₂, which should shift nothing, yet its vacuum step lies 0.26 ± 0.05 V from that of the stack with no layer, for an unknown cause. So the zero of these shifts is unsure by about that much, and those from the blank were mostly more negative than the measured ones.", "threshold_shift_of_all_cells_V": {"mean": -1.01, "standard_error": 0.082, "cells": 128, "mean_from_the_stack_with_no_layer": -0.745}, "r2SCAN": {"vacuum_step_hafnia_less_silica_eV": -1.698, "slab_gap_eV": 2.961, "highest_filled_state_shares": {"Si": 0.05, "O": 0.94, "Hf": 0.0, "Sr": 0.01, "Pb": 0.01}, "lowest_empty_state_shares": {"Si": 0.01, "O": 0.34, "Hf": 0.02, "Sr": 0.02, "Pb": 0.6}, "threshold_shift_V": -0.097, "largest_force_left_eV_per_angstrom": 0.096, "dopants": {"Pb": {"effective_coordination_number": 3.27, "oxygen_bond_angstrom": 2.311, "share_of_its_oxygens_on_Si": 0.47, "share_of_its_oxygens_on_Hf": 0.53}, "Sr": {"effective_coordination_number": 4.86, "oxygen_bond_angstrom": 2.533, "share_of_its_oxygens_on_Si": 0.55, "share_of_its_oxygens_on_Hf": 0.45}}, "Si_O_Si_bridges": 44, "oxygens_on_one_Si": 8, "O_O_bonds": 0}, "structure_from_the_learned_potentials": {"cell_angstrom": [10.5, 10.5, 30.0], "elements": "Si O O Si O O Si O O O O O O O O O O O Si Si O Si O O O O Si Si O O Si O O Si Si O Si O Si Si O O O O Si Si O O O O O O O Si Si O O O Si Si Si O O Si O O O Si O O O Si O O O O Hf O O O O Hf O O O O Hf O O O O O O Hf O Hf O O Hf O O O O Hf Hf Hf Hf Hf O Hf Hf Hf Hf O Hf Hf Hf O Hf O O O O Hf O Hf O O O O O O O O O O Hf O O Hf O Hf O O O O O Sr O O O Pb Sr Pb Pb Pb Pb O O Pb", "tags": "0010011010001101100100001001101110110010011110000110110111001001011101011112112111121122221212222122122211212111212211221112211122121222112221121111111111111111", "positions_angstrom": [[9.808, 4.388, 6.276], [6.827, 3.411, 8.069], [9.208, 6.797, 12.407], [0.954, 9.727, 6.723], [6.502, 7.398, 5.727], [5.015, 6.938, 10.119], [3.017, 4.52, 9.483], [2.878, 5.903, 8.631], [8.605, 7.608, 10.051], [0.759, 0.532, 5.737], [5.803, 4.938, 6.279], [9.678, 7.114, 7.731], [5.599, 6.011, 12.546], [2.96, 1.595, 12.074], [9.866, 4.404, 7.89], [2.964, 8.283, 9.497], [9.635, 1.464, 12.263], [4.779, 7.23, 7.564], [6.358, 0.833, 6.711], [8.607, 0.447, 13.002], [8.28, 4.0, 5.881], [10.03, 7.358, 6.168], [0.396, 3.266, 5.783], [7.738, 0.859, 7.61], [6.161, 4.705, 10.338], [0.888, 8.255, 6.042], [6.811, 3.658, 6.473], [9.854, 6.957, 10.9], [2.156, 9.831, 11.372], [4.859, 0.7, 7.427], [10.443, 4.224, 9.384], [3.184, 7.583, 12.108], [5.119, 2.259, 13.131], [3.263, 0.778, 7.861], [5.838, 3.431, 9.396], [3.575, 4.883, 10.986], [3.914, 7.117, 8.907], [10.159, 9.804, 7.745], [3.754, 1.398, 13.489], [6.037, 6.415, 6.922], [4.265, 3.652, 8.888], [9.809, 8.01, 14.696], [6.008, 2.193, 10.478], [1.543, 3.874, 9.426], [5.043, 5.619, 11.1], [0.844, 1.93, 6.588], [7.196, 6.24, 8.081], [6.655, 10.052, 5.73], [10.175, 5.834, 5.601], [0.969, 1.402, 10.38], [10.177, 5.538, 10.26], [2.39, 1.992, 7.151], [0.706, 7.796, 10.905], [2.378, 0.8, 10.809], [7.415, 8.677, 6.124], [7.082, 0.68, 12.42], [9.58, 3.119, 10.179], [3.308, 0.866, 9.481], [9.21, 0.554, 8.257], [8.287, 7.394, 8.499], [9.932, 1.643, 10.7], [6.299, 2.237, 5.866], [8.869, 8.301, 5.48], [2.274, 8.259, 11.02], [10.222, 1.77, 7.787], [7.418, 3.295, 12.545], [7.285, 7.963, 13.885], [6.388, 2.162, 12.101], [7.6, 8.695, 7.766], [9.05, 0.561, 9.855], [2.43, 9.941, 7.391], [8.819, 8.067, 13.414], [2.526, 3.418, 17.223], [7.98, 0.314, 18.919], [6.265, 5.512, 20.881], [6.237, 9.025, 24.509], [6.242, 4.246, 19.337], [2.708, 7.996, 20.553], [2.739, 9.027, 24.511], [9.879, 2.729, 20.155], [9.773, 7.984, 20.583], [9.786, 9.448, 19.089], [4.564, 5.544, 18.858], [4.483, 6.622, 22.506], [4.454, 8.314, 18.744], [2.916, 10.013, 16.977], [4.482, 2.624, 24.083], [9.735, 6.586, 24.468], [0.985, 9.346, 22.698], [2.735, 3.773, 24.52], [6.256, 2.8, 20.77], [6.233, 1.331, 24.454], [0.986, 5.241, 18.851], [2.736, 10.462, 22.977], [0.978, 1.376, 22.498], [6.237, 10.462, 22.981], [4.481, 1.371, 22.497], [0.994, 8.234, 18.755], [9.736, 10.466, 22.984], [9.737, 9.029, 24.515], [9.694, 5.465, 20.773], [4.486, 9.344, 22.692], [7.986, 1.375, 22.501], [4.487, 7.878, 24.087], [0.978, 1.484, 20.443], [7.972, 1.637, 20.388], [0.983, 2.624, 24.088], [2.903, 4.305, 19.015], [6.23, 3.773, 24.51], [0.983, 6.8, 20.322], [8.018, 6.896, 20.385], [9.582, 4.253, 18.862], [7.988, 7.878, 24.088], [6.221, 8.013, 20.558], [6.234, 5.213, 22.987], [2.734, 5.213, 22.993], [4.458, 6.958, 20.362], [7.999, 8.29, 18.835], [0.986, 7.88, 24.093], [9.733, 1.334, 24.458], [4.511, 0.34, 18.929], [2.739, 0.229, 20.818], [4.653, 3.044, 18.846], [9.735, 5.216, 22.994], [7.989, 6.624, 22.506], [2.714, 9.488, 19.022], [9.721, 0.239, 20.845], [6.24, 0.272, 20.816], [7.986, 4.098, 22.7], [7.989, 9.347, 22.695], [2.757, 5.479, 20.801], [2.736, 6.585, 24.464], [6.293, 9.628, 16.96], [2.731, 1.331, 24.448], [0.984, 4.1, 22.706], [6.238, 6.582, 24.458], [6.202, 9.495, 19.073], [0.958, 0.31, 18.863], [4.481, 4.095, 22.695], [7.984, 2.627, 24.088], [9.733, 3.775, 24.52], [4.503, 1.642, 20.404], [9.967, 3.393, 17.091], [0.981, 6.627, 22.51], [9.522, 9.657, 17.027], [2.573, 2.742, 20.25], [8.838, 0.608, 14.584], [5.3, 8.599, 12.436], [4.214, 10.395, 13.941], [2.869, 2.072, 14.688], [9.047, 9.435, 12.553], [4.002, 1.671, 16.67], [8.243, 1.373, 16.763], [1.121, 3.751, 15.602], [7.952, 7.989, 16.438], [0.38, 9.876, 15.287], [4.399, 8.87, 15.845], [7.924, 5.524, 18.807], [7.762, 2.992, 18.731], [7.299, 5.137, 13.624]]}, "structure_after_r2SCAN": {"cell_angstrom": [10.5, 10.5, 30.0], "elements": "Si O O Si O O Si O O O O O O O O O O O Si Si O Si O O O O Si Si O O Si O O Si Si O Si O Si Si O O O O Si Si O O O O O O O Si Si O O O Si Si Si O O Si O O O Si O O O Si O O O O Hf O O O O Hf O O O O Hf O O O O O O Hf O Hf O O Hf O O O O Hf Hf Hf Hf Hf O Hf Hf Hf Hf O Hf Hf Hf O Hf O O O O Hf O Hf O O O O O O O O O O Hf O O Hf O Hf O O O O O Sr O O O Pb Sr Pb Pb Pb Pb O O Pb", "tags": "0010011010001101100100001001101110110010011110000110110111001001011101011112112111121122221212222122122211212111212211221112211122121222112221121111111111111111", "positions_angstrom": [[9.808, 4.388, 6.276], [6.827, 3.411, 8.069], [9.232, 6.826, 12.396], [0.954, 9.727, 6.723], [6.502, 7.398, 5.727], [5.005, 6.958, 10.126], [3.016, 4.518, 9.477], [2.878, 5.903, 8.631], [8.597, 7.608, 10.05], [0.759, 0.532, 5.737], [5.803, 4.938, 6.279], [9.678, 7.114, 7.731], [5.565, 6.035, 12.542], [3.04, 1.662, 11.992], [9.866, 4.404, 7.89], [2.956, 8.288, 9.484], [9.683, 1.479, 12.239], [4.779, 7.23, 7.564], [6.358, 0.833, 6.711], [8.625, 0.482, 12.949], [8.28, 4.0, 5.881], [10.03, 7.358, 6.168], [0.396, 3.266, 5.783], [7.738, 0.859, 7.61], [6.148, 4.734, 10.325], [0.888, 8.255, 6.042], [6.811, 3.658, 6.473], [9.863, 6.98, 10.888], [2.192, 9.866, 11.372], [4.859, 0.7, 7.427], [10.449, 4.243, 9.38], [3.148, 7.594, 12.094], [5.174, 2.388, 13.098], [3.263, 0.778, 7.861], [5.841, 3.45, 9.387], [3.567, 4.893, 10.979], [3.914, 7.117, 8.907], [10.159, 9.804, 7.745], [3.809, 1.507, 13.419], [6.037, 6.415, 6.922], [4.265, 3.652, 8.888], [9.786, 8.12, 14.649], [6.035, 2.22, 10.46], [1.544, 3.879, 9.414], [5.029, 5.633, 11.095], [0.844, 1.93, 6.588], [7.196, 6.24, 8.081], [6.655, 10.052, 5.73], [10.175, 5.834, 5.601], [0.998, 1.416, 10.347], [10.207, 5.564, 10.255], [2.39, 1.992, 7.151], [0.688, 7.86, 10.876], [2.406, 0.827, 10.788], [7.415, 8.677, 6.124], [7.11, 0.766, 12.391], [9.598, 3.138, 10.179], [3.333, 0.873, 9.465], [9.21, 0.554, 8.257], [8.287, 7.394, 8.499], [9.963, 1.661, 10.675], [6.299, 2.237, 5.866], [8.869, 8.301, 5.48], [2.262, 8.292, 11.002], [10.222, 1.77, 7.787], [7.477, 3.393, 12.475], [7.272, 7.986, 13.786], [6.442, 2.252, 12.069], [7.6, 8.695, 7.766], [9.066, 0.574, 9.855], [2.43, 9.941, 7.391], [8.815, 8.12, 13.356], [2.534, 3.561, 17.106], [8.009, 0.53, 18.798], [6.284, 5.736, 20.733], [6.262, 9.257, 24.365], [6.264, 4.462, 19.195], [2.734, 8.214, 20.418], [2.764, 9.26, 24.367], [9.915, 2.947, 19.982], [9.806, 8.197, 20.456], [9.817, 9.659, 18.974], [4.577, 5.761, 18.698], [4.509, 6.855, 22.363], [4.481, 8.53, 18.609], [2.946, 10.232, 16.866], [4.507, 2.857, 23.939], [9.76, 6.818, 24.324], [1.01, 9.579, 22.554], [2.76, 4.005, 24.376], [6.285, 3.033, 20.636], [6.258, 1.564, 24.31], [1.01, 5.46, 18.699], [2.761, 10.694, 22.834], [1.003, 1.609, 22.354], [6.262, 10.695, 22.837], [4.506, 1.604, 22.353], [1.024, 8.438, 18.62], [9.762, 10.699, 22.84], [9.762, 9.262, 24.372], [9.713, 5.679, 20.627], [4.512, 9.577, 22.548], [8.011, 1.608, 22.358], [4.512, 8.111, 23.944], [1.0, 1.707, 20.301], [8.003, 1.869, 20.245], [1.008, 2.857, 23.944], [2.917, 4.517, 18.863], [6.255, 4.005, 24.367], [1.008, 7.011, 20.172], [8.042, 7.106, 20.245], [9.604, 4.472, 18.691], [8.013, 8.111, 23.944], [6.235, 8.237, 20.436], [6.259, 5.445, 22.843], [2.759, 5.446, 22.849], [4.48, 7.168, 20.211], [8.02, 8.51, 18.733], [1.011, 8.113, 23.949], [9.759, 1.566, 24.314], [4.535, 0.564, 18.806], [2.758, 0.455, 20.68], [4.672, 3.265, 18.721], [9.761, 5.448, 22.85], [8.014, 6.857, 22.362], [2.729, 9.706, 18.903], [9.75, 0.469, 20.71], [6.268, 0.507, 20.677], [8.011, 4.331, 22.557], [8.015, 9.58, 22.551], [2.786, 5.694, 20.654], [2.761, 6.818, 24.32], [6.333, 9.856, 16.853], [2.756, 1.564, 24.305], [1.01, 4.332, 22.562], [6.264, 6.815, 24.314], [6.225, 9.716, 18.967], [0.984, 0.524, 18.725], [4.506, 4.328, 22.552], [8.009, 2.859, 23.944], [9.758, 4.008, 24.376], [4.522, 1.875, 20.268], [9.971, 3.624, 16.932], [1.007, 6.86, 22.366], [9.541, 9.821, 16.93], [2.589, 2.962, 20.104], [8.849, 0.62, 14.529], [5.279, 8.642, 12.391], [4.284, 10.508, 13.86], [2.899, 2.184, 14.586], [9.031, 9.471, 12.474], [4.047, 1.857, 16.56], [8.233, 1.534, 16.64], [1.168, 3.872, 15.448], [7.949, 8.17, 16.36], [0.41, 9.979, 15.195], [4.442, 9.037, 15.802], [7.948, 5.75, 18.655], [7.788, 3.207, 18.591], [7.278, 5.211, 13.601]]}, "run_times": ["melt and quench of 2 cells with the learned potential PET-MAD, 64 runs (160 atoms): 2,044 to 4,398 s each on 4 vCPUs (AMD EPYC, Intel Xeon).", "r²SCAN relaxation, 128 runs (160 atoms): 132 to 1,260 s each on 16 vCPUs (AMD EPYC, Intel Xeon).", "HSE06 single point, 4 runs (160 atoms): 402 to 963 s each on 16 vCPUs (AMD EPYC, Intel Xeon)."]}